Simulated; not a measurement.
{"formula": "Sb2Te3", "space_group": "R-3m", "property": "lattice thermal conductivity", "of": {"temperature_K": 600}, "method": {"name": "the phonons' Boltzmann equation with three-phonon, four-phonon and isotope scattering, and wave-like tunnelling between branches, on forces from r²SCAN+rVV10", "program": "The DFT code, phono3py 4.13 and FourPhonon 1.3, with our own scripts for the force constants", "known_error": "Our test against measurement left out runs that failed such a check."}, "notes": ["Wavevectors q are in the reciprocal axes of the conventional cell.", "The values leave out spin–orbit coupling.", "The remaining notes are on the crystal's structure and ground state.", "The ground state's two gaps alone don't show whether spin–orbit coupling has inverted the bands.", "Without spin–orbit coupling, a narrow gap in r²SCAN+rVV10 of a compound of Sb, Te, Hg or Tl can be too wide as well as too narrow.", "With spin–orbit coupling a gap in r²SCAN+rVV10 is usually too narrow, unless the bands are inverted, so it needn't be nearer the real one than the gap without."], "caution": "Some of these results are doubtful; see the notes after them.", "structure": {"cell": {"a": 4.284, "c": 31}, "sites": [["Sb", "6c", 0, 0, 0.3971], ["Te", "3a", 0, 0, 0], ["Te", "6c", 0, 0, 0.2148]], "relaxed_in": "r²SCAN+rVV10", "starting_structure": "a measured one from the Crystallography Open Database"}, "values": {"conductivity_W_per_m_K": null}, "ground_state": {"method": "r²SCAN+rVV10", "program": "dft", "energy_above_hull_meV_per_atom": 0, "magnetic_order": "none"}, "notes_on_the_results": {"notes": ["The conductivity isn't settled, since much of the heat would pass by tunnelling between modes, which this method overestimates in a crystal of weakly bound layers, chains or molecules.", "The solution itself came to 0.84 W/(m K), as a mean over directions. That and the figures below may be far off, and count as no values. The force constants were fitted to the forces in 114 randomly displaced supercells, without the long-range forces of Born charges, for which the crystal's gap in r²SCAN+rVV10 is too narrow.", "By direction, the solution came to 1.06 W/(m K) in the plane of a and b, and 0.40 along c. The lowest isn't settled, since much of it is tunnelling between modes, which this method overestimates across weakly bound layers or chains.", "The heat capacity is 1.26 MJ/(m³ K). In displacements as large as classical thermal motion's, the cubic forces are 30% of the harmonic ones. The strongest bonds set that figure, which says little of a loosely held atom. Over all the modes, most of which carry little heat, the phonons' widths are on average 7.7% of their frequencies. Four-phonon collisions make 15% of the scattering of those that carry the heat.", "Half of the heat is carried by phonons below 31 cm⁻¹, and nine tenths below 104, in a spectrum that reaches 173. Half is carried by free paths of over 7.4 nm, in modes that hold 2.3% of the heat capacity. Half is carried by phonons that are faster than 1.5 km/s, and half by those that live longer than 5.0 ps. These medians follow whichever modes still carry the heat, so more scattering can raise them.", "By frequency, in steps of 20 cm⁻¹ from zero, the shares of the heat are 31, 31, 13, 9, 5, 4 and 4%, with 2% above 140. By branch, counted from the lowest at each wavevector, the first 6 carry 25, 23, 25, 4, 3 and 3%, and the other 9 together 17%.", "These are the 8 modes with the largest shares of the heat on this mesh of 2,601 wavevectors, each with its number of equivalent wavevectors, its frequency, speed and lifetime, and their joint share: branch 3 at q = (1/17, 0, 0), ×6, 18 cm⁻¹, 3.2 km/s, 18 ps, 3.5%; branch 3 at q = (1/17, 0, 1/3), ×6, 18 cm⁻¹, 2.7 km/s, 26 ps, 2.8%; branch 3 at q = (0, 0, 1/3), ×2, 9 cm⁻¹, 2.3 km/s, 130 ps, 2.7%; branch 1 at q = (1/17, 0, 0), ×6, 9 cm⁻¹, 1.9 km/s, 36 ps, 2.3%; branch 2 at q = (1/17, 0, 0), ×6, 10 cm⁻¹, 1.9 km/s, 28 ps, 1.9%; branch 3 at q = (0, 1/17, 1/3), ×6, 21 cm⁻¹, 2.9 km/s, 12 ps, 1.4%; branch 2 at q = (0, 1/17, 1/3), ×6, 9 cm⁻¹, 1.5 km/s, 43 ps, 1.3%; branch 1 at q = (1/17, 0, 1/3), ×6, 11 cm⁻¹, 1.9 km/s, 26 ps, 1.3%. The modes nearest Γ also stand for the longer waves that the mesh misses, so their shares, and those of the lowest frequencies, depend on the mesh.", "It would be 17% higher without four-phonon scattering, the same with one isotope of each element, and 1% lower by relaxation times, which treat every collision as resisting the flow. Tunnelling between modes gives 23% of it, or 0.19 W/(m K), which is left out of the shares of the heat above. Tunnelling isn't calculated again for any figure in grains, with one isotope or without four-phonon scattering. Our own correction for the longest sound waves, which phono3py's mesh samples poorly, gives 6% of the conductivity. In grains of 100 nm, whose walls scatter every phonon, it is 0.74 W/(m K), or 88% as much.", "At 600 K its phonons are strongly damped. Heat then also shifts their frequencies, which is left out, and can change the value by a third or more.", "A separate calculation of its harmonic spectrum, by frozen waves, found no imaginary mode at its own wavevectors.", "The remaining notes are on the crystal's structure and ground state.", "Learned potentials relaxed some other structures of this formula and put them higher, and DFT didn't calculate them, so one may still be lower."]}, "run_times": {"this_property": ["Drawing of randomly displaced supercells: 1 s on 4 vCPUs (AMD EPYC).", "r²SCAN+rVV10 single point, 118 runs: from 20 s (20 atoms, 3×3×3 k-mesh) to 2.9 min (30 atoms, 24 k-points) on 16 vCPUs, summing to 99 min.", "phono3py and FourPhonon, phonon Boltzmann transport with three-phonon scattering and randomly sampled four-phonon processes, after a fit of force constants to given forces (5 atoms, 2,601 three-phonon q-points): 3.4 min on 16 vCPUs (AMD EPYC).", "Together these used 27 vCPU-hours."]}}